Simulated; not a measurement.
{"material": "amorphous Si₆₃Al₃₇ oxynitride with 30% N", "family": "silicate glasses and oxynitrides", "design": {"base": "Si", "second": "Al", "second_percent": 37, "third": null, "third_percent": 0, "fourth": null, "fourth_percent": 0, "nitrogen": 30}, "nominal_atomic_percent": {"Al": 14.35, "N": 18.36, "O": 42.85, "Si": 24.44}, "method": "The learned potential PET-MAD-S 1.6 cooled 6 melts of about 98 atoms (starting temperature 3800 to 4200 K) at 85 to 91 K/ps, with its pressure corrected to DFT's, to 45% of their starting temperature, and then to 300 K in a few ps. r²SCAN+rVV10 then relaxed each glass's atoms and volume at 0 K. Springs kept the hot anions from pairing. So fast a quench leaves more disorder than a real glass has, and the composition may really crystallise or unmix. VASP then calculated the cells in r²SCAN+rVV10 at one k-point, without spin. A cell counts as relaxed if no force is over 0.15 eV/Å. A learned potential proposes how the ions follow a strain or a field, and directions in which it slides are pinned. That can leave one cell's modulus a fifth too high. The moduli are Voigt's averages, an upper bound. Neighbours are counted within 1.32 times the cation's usual distance to its three nearest anions, and their means are over the cations. The mean bond length averages each kind of bond's median. The formation energy is from the elements' crystals and molecules, whose runs had their own cutoff and k-meshes, with no correction. The electrons' responses are plain r²SCAN's. The spectrum is of independent electrons on a finer mesh, with the empty bands raised by HSE06's shift. Tauc's line is fitted where α is 30,000 to 200,000 per cm, and no gap is given where it ends well below the cells' lowest transitions. The index is at 633 nm, from ε∞ in a finite field, with that spectrum's dispersion.", "check_against_measurements": {"summary": "Against measurements on dense films and bulk glasses of oxides and oxynitrides, this method's mean error, and its root-mean-square error in a change, were: density 1% low and 5% (45 cases); Young's modulus 18% low and 21% (29 cases); index 1% high and 3% (34 cases); dielectric constant κ 3% low and 37% (76 cases); Tauc gap 13% low and 23% (31 cases, and 1 with no value). Over amorphous materials of all sorts, they were 1% high and 2% for 50 bond lengths, and 1% high and 13% for 53 coordination numbers. No formation energy or thermal conductivity was compared.", "properties": {"density": {"bar": "met", "least_change_taken_as_resolved": "12%"}, "Young's modulus": {"bar": "missed, with an error in a change of 21% (23% among films), against a bar of 11% and 64% for predicting no change", "least_change_taken_as_resolved": "26%"}, "refractive index": {"bar": "missed, with an error in a change of 4.1% among films, against a bar of 3.5% and 19% for predicting no change", "least_change_taken_as_resolved": "7%"}, "dielectric constant κ": {"bar": "missed, with an error in a change of 37% (45% among films), against a bar of 15% and 90% for predicting no change", "least_change_taken_as_resolved": "45%"}, "Tauc gap": {"bar": "missed, with an error in a change of 23%, against a bar of 9% and 39% for predicting no change", "least_change_taken_as_resolved": "26%"}, "mean bond length": {"bar": "missed, with an error in a change of 2.7% among films, against a bar of 2% and 22% for predicting no change", "least_change_taken_as_resolved": "4%"}, "mean coordination number": {"bar": "missed, with an error in a change of 13% (15% among films), against a bar of 10% and 69% for predicting no change", "least_change_taken_as_resolved": "17%"}}}, "density_g_per_cm3": {"mean": 2.804, "standard_error": 0.051, "cells": 6}, "youngs_modulus_gpa": {"mean": 140.76, "standard_error": 7.458, "cells": 6}, "refractive_index": {"mean": 1.707, "standard_error": 0.018, "cells": 4}, "static_dielectric_constant": {"mean": 6.707, "standard_error": 0.403, "cells": 4}, "tauc_gap_ev": {"mean": 5.525, "standard_error": 0.063, "cells": 4}, "mean_coordination": {"mean": 4.092, "standard_error": 0.028, "cells": 6}, "mean_bond_length_angstrom": {"mean": 1.727, "standard_error": 0.003, "cells": 6}, "formation_energy_ev_per_atom": {"mean": -2.389, "standard_error": 0.007, "cells": 6}, "reuss_lower_bound_on_youngs_modulus_gpa": 129.444, "neighbours": {"Al": {"N": {"number": 1.512, "median_distance_angstrom": 1.857}, "O": {"number": 2.726, "median_distance_angstrom": 1.814}}, "N": {"Al": {"number": 1.176, "median_distance_angstrom": 1.857}, "Si": {"number": 1.991, "median_distance_angstrom": 1.715}}, "O": {"Al": {"number": 0.909, "median_distance_angstrom": 1.814}, "Si": {"number": 1.437, "median_distance_angstrom": 1.634}}, "Si": {"N": {"number": 1.493, "median_distance_angstrom": 1.715}, "O": {"number": 2.514, "median_distance_angstrom": 1.634}}}, "spectrum": {"note": "Near and below the gap it includes the defect states that so fast a quench leaves.", "photon_energy_ev": [4.5, 5.0, 5.5, 6.0, 6.5, 7.0, 7.5, 8.0, 8.5], "epsilon_2": [0.003, 0.01, 0.043, 0.121, 0.255, 0.473, 0.812, 1.136, 1.506]}, "notes_on_the_results": {"remarks": ["HSE06's highest filled and lowest empty levels at Γ, which may be a defect's, lie 4.97, 4.96, 4.59, 4.68 eV apart in the cells. It puts the six levels on each side of the gap 0.98 eV further apart, on average, than r²SCAN does.", "Tauc's line is fitted to the cells' mean r²SCAN spectrum of independent electrons, raised by that much, where α is 30,000 to 200,000 cm⁻¹. α first reaches 10,000 cm⁻¹ at 5.70 eV and 100,000 cm⁻¹ at 7.15 eV.", "The cells' own indices are 1.729, 1.653, 1.717, 1.727, and those cells' mean density is 2.777 g/cm³."]}, "run_times": ["melt and quench on the learned potential PET-MAD-S 1.6 (with VASP's single points, to correct its pressure), 6 runs (98 atoms): 5,170 to 7,918 s each on 4 vCPUs (AMD EPYC).", "r²SCAN+rVV10 relaxation in VASP, 6 runs (98 atoms): 201 to 307 s each on 16 vCPUs (AMD EPYC, Intel Xeon).", "r²SCAN response to a field in VASP, 4 runs (98 atoms): 493 to 1,416 s each on 16 vCPUs (AMD EPYC).", "r²SCAN+rVV10 force constants in VASP, 4 runs (98 atoms): 286 to 608 s each on 16 vCPUs (AMD EPYC, Intel Xeon).", "r²SCAN+rVV10 elastic constants in VASP, 6 runs (98 atoms): 432 to 780 s each on 16 vCPUs (AMD EPYC, Intel Xeon).", "HSE06 levels in VASP, 4 runs (98 atoms): 81 to 147 s each on 16 vCPUs (AMD EPYC, Intel Xeon).", "r²SCAN optical spectrum in VASP, 4 runs (98 atoms): 304 to 559 s each on 16 vCPUs (AMD EPYC, Intel Xeon)."]}